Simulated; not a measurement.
{"title": "On amorphous ZrF₄, one Zr atom takes 1 PMe₃", "sort": "ligand addition", "process": "A model of a step in thermal atomic layer etching. Materials and reagents are varied systematically, so this pair needn't be a known or workable etch.", "surface": "amorphous ZrF₄. The reacting atom is one of the top Zr atoms, chosen for its low coordination. It starts with 6 F as neighbours, of which 1 F is terminal.", "notation": "Each energy is that of its equation's right side less the left, so it's negative where energy is released. What isn't in square brackets is a gas. PMe₃ is trimethylphosphine.", "series": [{"series": "On fluorides and fluorinated surfaces, a metal atom takes 1 PMe₃", "what_changes": "the surface", "here": "amorphous ZrF₄"}, {"series": "On surfaces of ZrF₄, a metal atom takes 1 PMe₃", "what_changes": "the face or the site", "here": "amorphous ZrF₄"}, {"series": "On amorphous ZrF₄, one Zr atom takes 1 of a neutral base", "what_changes": "the ligand", "here": "PMe₃"}, {"series": "On amorphous ZrF₄, one Zr atom takes one PMe₃ after another", "what_changes": "their number", "here": 1}], "method": {"slab": "The slab is the lowest of 16 melts that were quenched within about 25 ps by the learned potential PET-MAD with D3(BJ). Both its sides were relaxed in r²SCAN+rVV10 before its lowest atoms were held. For this record DFT relaxed all but the 29 held atoms of the slab's 105 (Zr₂₁F₈₄), in a periodic cell of 11.80 by 11.80 Å at 90° (1.39 nm²) that is 32.5 Å high.", "dft": "Plane-wave PAW DFT in our DFT code, with a cutoff of 570 eV (around which the plane waves fade out), the Γ point alone, Gaussian smearing of 0.02 eV and a dipole correction. Each gas is one molecule in a box, at the same cutoff. Structures were converged on r²SCAN+rVV10's own forces, to 0.03 eV/Å unless a doubt says otherwise, by our optimiser, in which a learned potential only chooses the next point. Each energy is then a single point with a search for lower electronic states, magnetic ones included. The values in HSE06-D3(BJ), rev-vdW-DF2, RPBE and ωB97M-V are such single points on r²SCAN+rVV10's structures, and not those methods' own minima or saddles. RPBE has no dispersion term, so can put a state that dispersion binds, as it does a large adsorbed molecule, far too high.", "search": "Each changed surface was searched with the potential PET-MAD-S 1.6, learned from r²SCAN without spin, with D3(BJ) added, in 144 to 480 relaxations from random starts, short hot dynamics, ligands placed anew and hops of anions. Only forms in which every ligand is whole and bonded to the reacting atom, and no other metal atom has moved by over 1.6 Å, were counted. Those counts include a deeper search, from new starts and with more moves of anions, for the surface without its Zr atom and 4 F. Molecules' shapes and spins were searched with the learned potential OrbMol-v2. DFT relaxed the lowest one or few of each, and its own lowest is given. A lower form may exist."}, "known_errors": ["This sort of step hasn't been checked against measurements on surfaces.", "Those repeats were made without any deeper search. On halides, slabs with 1.5 to 2.1 times the atoms changed 12 cases' energies by 0.076 eV on average (2.1% of their mean size), and by at most 0.22. VASP, on the same structures and where it found the same total moments, changed 26 cases' energies by 0.035 eV on average (1.3% of their mean size), and by at most 0.18. A finer k-mesh changed 24 cases' energies by 0.007 eV on average (0.2% of their mean size), and by at most 0.08.", "With two or more ligands on the atom, one search alone can miss a far lower form. ", "Molecules and crystals passed our check of the changes between like cases, against measured or tabulated enthalpies, which include the vibrations that these energies lack. r²SCAN+rVV10's mean errors, with their shares of the enthalpies' mean size, were 0.17 eV (5%) for 19 sublimations of halides, 0.10 eV (9%) for 13 gaseous dimers and adducts, 0.31 eV (33%) for 9 gas reactions that each exchange two to four F for Cl (half of it from InF₃ alone) and 0.33 eV (35%) for 4 reactions that form gaseous acetylacetonates. In the first two groups its values mostly lie above the enthalpies. On r²SCAN+rVV10's structures the four shares were 4, 8, 50 and 52% in HSE06-D3(BJ); 11, 10, 39 and 46% in rev-vdW-DF2; 43, 42, 41 and 53% in RPBE; 4, 5, 35 and 24% in ωB97M-V.", "Energies are electronic ones, extrapolated to no smearing, with no zero-point, thermal or entropy terms and no spin–orbit coupling. They hold for this slab and coverage, and the slab's size wasn't varied for this case.", "These are differences between minima. No barrier was calculated, nor any decomposition of the ligands, and each gas is the one written molecule, though some would condense or form larger ones."], "doubts": ["An amorphous surface has many unlike sites, and this is one site of one small model."], "values": [{"quantity": "energy to take up the last ligand", "definition": "[the starting surface] + PMe₃ → [the surface with 1 PMe₃ on its Zr atom]", "eV": {"r²SCAN+rVV10": -1.5, "HSE06-D3(BJ)": -1.54, "rev-vdW-DF2": -1.28, "RPBE": -0.43, "ωB97M-V": -1.42}, "agreement": "The 4 methods with dispersion agree on the sign, and span 0.26 eV, or 17% of r²SCAN+rVV10's value. RPBE, without dispersion, has the same sign as r²SCAN+rVV10."}, {"quantity": "energy for the atom to leave with its ligands", "definition": "[the surface with 1 PMe₃ on its Zr atom] → [the surface without its Zr atom and 4 F] + ZrF₄(PMe₃)", "eV": {"r²SCAN+rVV10": 3.56, "HSE06-D3(BJ)": 3.36, "rev-vdW-DF2": 2.89, "ωB97M-V": 3.53}}, {"quantity": "energy for the atom to leave as its plain halide", "definition": "[the starting surface] → [the surface without its Zr atom and 4 F] + ZrF₄", "eV": {"r²SCAN+rVV10": 2.97, "HSE06-D3(BJ)": 2.73, "rev-vdW-DF2": 2.39, "ωB97M-V": 2.97}}, {"quantity": "energy of the whole removal from this site", "definition": "[the starting surface] + PMe₃ → [the surface without its Zr atom and 4 F] + ZrF₄(PMe₃)", "eV": {"r²SCAN+rVV10": 2.06, "HSE06-D3(BJ)": 1.82, "rev-vdW-DF2": 1.6, "ωB97M-V": 2.11}}], "states": {"about": "All of these are r²SCAN+rVV10's, unless a key names another method. An atom's number is its place in the cell, and a bonded neighbour is any atom within about 1.3 times the sum of the covalent radii. A slab's gap and edges are those of the whole thin slab at its k-points, surface states and underside included, so they aren't the material's own. Where a molecule has no bound empty level, its LUMO is a state of its box. The dipole is the whole cell's, and is positive where its positive end is on top. Numbers differ from state to state. Positions are those of the reacting atom, its ligands and their bonded neighbours, or of the atoms around a vacancy, with the vacuum along +z.", "each": [{"state": "the starting surface", "formula": "Zr₂₁F₈₄", "bonded_neighbours_Å": {"Zr91": "F26 1.87, F61 2.02, F31 2.03, F56 2.04, F35 2.05, F71 2.12"}, "bonds_that_tie_it_to_the_surface_Å": {"Zr91": [2.02, 2.03, 2.04, 2.05, 2.12]}, "bader_charges_e": {"Zr91": 2.89}, "gap_eV": {"r²SCAN+rVV10": 5.57, "HSE06-D3(BJ)": 7.06}, "band_edges_from_the_vacuum_eV": {"r²SCAN+rVV10": {"highest_filled": -10.66, "lowest_empty": -5.09}, "HSE06-D3(BJ)": {"highest_filled": -11.84, "lowest_empty": -4.78}}, "dipole_e_Å": -0.31, "positions_Å": "F26 0.28 5.49 17.56; F31 -1.58 5.10 15.17; F35 2.39 5.20 15.39; F56 0.40 7.38 15.39; F61 0.55 3.36 15.47; F71 0.56 5.50 13.59; Zr91 0.37 5.36 15.69"}, {"state": "the surface with 1 PMe₃ on its Zr atom", "formula": "Zr₂₁PC₃H₉F₈₄", "other_starts_relaxed_by_dft_lie_higher_by_eV": [0.0, 0.07, 0.1], "bonded_neighbours_Å": {"Zr91": "F26 1.91, F61 2.05, F56 2.07, F35 2.11, F71 2.14, F31 2.14, P106 2.75"}, "bonds_that_tie_it_to_the_surface_Å": {"Zr91": [2.05, 2.07, 2.11, 2.14, 2.14]}, "ligands'_bonds_to_metal_atoms_Å": ["PMe₃: P106–Zr91 2.75"], "rise_from_its_starting_place_Å": 0.04, "bader_charges_e": {"Zr91": 2.78, "P106": 1.71, "sum over the ligands": 0.28}, "gap_eV": {"r²SCAN+rVV10": 3.26, "HSE06-D3(BJ)": 4.18}, "band_edges_from_the_vacuum_eV": {"r²SCAN+rVV10": {"highest_filled": -7.16, "lowest_empty": -3.9}, "HSE06-D3(BJ)": {"highest_filled": -7.77, "lowest_empty": -3.59}}, "dipole_e_Å": 0.64, "positions_Å": "F26 -0.44 4.87 17.37; F31 -1.62 5.29 15.04; F35 2.42 5.14 15.19; F56 0.31 7.41 15.36; F61 0.60 3.38 15.31; F71 0.51 5.52 13.60; Zr91 0.40 5.38 15.73; P106 1.91 6.50 17.74; C107 2.64 5.20 18.77; C108 3.29 7.59 17.30; C109 0.86 7.48 18.85; H110 3.36 4.64 18.17; H111 1.86 4.53 19.11; H112 3.15 5.63 19.63; H113 3.78 7.98 18.20; H114 4.02 7.03 16.72; H115 2.93 8.43 16.71; H116 0.45 8.33 18.30; H117 1.43 7.85 19.70; H118 0.04 6.86 19.20"}, {"state": "PMe₃", "formula": "PC₃H₉", "bader_charges_e": {"P1": 1.6}}, {"state": "the surface without its Zr atom and 4 F", "formula": "Zr₂₀F₈₀", "other_starts_relaxed_by_dft_lie_higher_by_eV": [0.04, 0.15, 0.18, 0.2], "bonded_neighbours_Å": {"F26": "Zr81 1.88", "F67": "Zr86 2.07, Zr82 2.27", "Zr81": "F26 1.88, F5 2.03, F22 2.06, F23 2.13, F55 2.13, F24 2.14, F15 2.39", "Zr82": "8 F at 1.87 to 2.27", "Zr86": "8 F at 2.04 to 2.71", "F34": "Zr90 1.88", "Zr100": "F20 1.88, F30 1.91, F47 2.07, F39 2.08, F45 2.10, F68 2.21", "Zr91": "F40 1.86, F33 2.06, F15 2.08, F19 2.12, F18 2.14, F1 2.26, F58 2.27"}, "gap_eV": {"r²SCAN+rVV10": 5.75, "HSE06-D3(BJ)": 7.24}, "dipole_e_Å": -0.05, "positions_Å": "F26 10.08 4.78 15.34; F34 16.35 15.96 15.55; F67 12.20 6.80 13.77; Zr81 9.21 3.91 13.92; Zr82 11.97 9.03 14.14; Zr86 11.76 6.28 11.81; Zr91 7.92 8.02 14.15; Zr100 13.15 12.91 14.83"}, {"state": "ZrF₄(PMe₃)", "formula": "ZrPC₃H₉F₄", "bonded_neighbours_Å": {"Zr1": "F3 1.92, F4 1.92, F5 1.92, F2 1.92, P6 2.87"}, "bader_charges_e": {"Zr1": 2.72, "F2": -0.72, "F3": -0.71, "F4": -0.72, "F5": -0.72, "P6": 1.66}, "homo_lumo_gap_eV": {"r²SCAN+rVV10": 5.3, "HSE06-D3(BJ)": 6.27}, "positions_Å": "Zr1 8.36 7.98 9.73; F2 7.49 7.52 8.07; F3 8.19 6.32 10.67; F4 7.40 9.15 10.91; F5 10.27 8.16 9.69; P6 8.61 10.45 8.30; C7 9.55 10.33 6.74; C8 7.04 11.21 7.78; C9 9.46 11.79 9.20; H10 9.62 11.30 6.24; H11 9.07 9.61 6.08; H12 10.56 9.97 6.96; H13 7.20 12.14 7.23; H14 6.43 11.42 8.66; H15 6.50 10.52 7.14; H16 8.91 12.01 10.11; H17 10.46 11.46 9.47; H18 9.53 12.70 8.60"}, {"state": "ZrF₄", "formula": "ZrF₄", "bonded_neighbours_Å": {"Zr1": "F5 1.90, F3 1.90, F2 1.90, F4 1.90"}, "bader_charges_e": {"Zr1": 2.75, "F5": -0.69}}]}, "run_times": ["r²SCAN+rVV10 relaxation in our DFT code, with the learned potential PET-MAD choosing the steps, 15 runs (100 to 118 atoms): 66 to 453 s each on 16 vCPUs (AMD EPYC, Intel Xeon).", "r²SCAN+rVV10 single point in our DFT code, with a search for lower electronic states, 15 runs (100 to 118 atoms): 83 to 688 s each on 16 vCPUs (AMD EPYC, Intel Xeon).", "search for low forms with the learned potential PET-MAD and D3(BJ), 6 runs (100 to 118 atoms): 1,253 to 4,433 s each on 16 vCPUs (AMD EPYC, Intel Xeon).", "rev-vdW-DF2 single point in our DFT code, with a search for lower electronic states, 4 runs (100 to 118 atoms): 84 to 153 s each on 16 vCPUs (AMD EPYC, Intel Xeon).", "RPBE single point in our DFT code, with a search for lower electronic states, 4 runs (100 to 118 atoms): 38 to 117 s each on 16 vCPUs (AMD EPYC, Intel Xeon).", "HSE06-D3(BJ) single point in our DFT code, with a search for lower electronic states, 4 runs (100 to 118 atoms): 17 to 20 s each on one H100.", "ωB97M-V single point in our DFT code, with a search for lower electronic states, 4 runs (100 to 118 atoms): 43 to 83 s each on one H100.", "search for a molecule's low forms with the learned potential OrbMol-v2, 3 runs (5 to 18 atoms): 13 to 49 s each on 8 vCPUs (AMD EPYC, Intel Xeon).", "r²SCAN+rVV10 relaxation of a molecule in our DFT code, with the learned potential OrbMol-v2 choosing the steps, 3 runs (5 to 18 atoms): 17 to 57 s each on 16 vCPUs (AMD EPYC, Intel Xeon).", "r²SCAN+rVV10 single point of a molecule in our DFT code, with a search for lower electronic states, 2 runs (5 to 13 atoms): 38 to 44 s each on 8 vCPUs (AMD EPYC).", "rev-vdW-DF2 single point of a molecule in our DFT code, with a search for lower electronic states, 2 runs (5 to 13 atoms): 20 to 22 s each on 8 vCPUs (AMD EPYC).", "RPBE single point of a molecule in our DFT code, with a search for lower electronic states, 2 runs (5 to 13 atoms): 12 to 13 s each on 8 vCPUs (AMD EPYC).", "HSE06-D3(BJ) single point of a molecule in our DFT code, with a search for lower electronic states (13 atoms): 32 s on 8 vCPUs (AMD EPYC).", "ωB97M-V single point of a molecule in our DFT code, with a search for lower electronic states (13 atoms): 83 s on 8 vCPUs (AMD EPYC).", "r²SCAN+rVV10 single point of a molecule in our DFT code, with a search for lower electronic states (18 atoms): 57 s on 16 vCPUs (AMD EPYC).", "rev-vdW-DF2 single point of a molecule in our DFT code, with a search for lower electronic states (18 atoms): 51 s on 16 vCPUs (Intel Xeon).", "RPBE single point of a molecule in our DFT code, with a search for lower electronic states (18 atoms): 27 s on 16 vCPUs (Intel Xeon).", "HSE06-D3(BJ) single point of a molecule in our DFT code, with a search for lower electronic states (18 atoms): 90 s on 16 vCPUs (AMD EPYC 9755).", "ωB97M-V single point of a molecule in our DFT code, with a search for lower electronic states (18 atoms): 303 s on 16 vCPUs (Intel Xeon).", "HSE06-D3(BJ) single point of a molecule in our DFT code, with a search for lower electronic states (5 atoms): 12 s on one H200.", "ωB97M-V single point of a molecule in our DFT code, with a search for lower electronic states (5 atoms): 14 s on one H200."]}